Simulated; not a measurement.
{"series": "Responses to fields and strains: Fluorite oxides with 3 Ba on cation sites and 3 anion vacancies, in a cell of 32 formula units, stress-free", "what_changes": "the host", "about": "These values are gathered from the members' own records, and the series may have further members that aren't given here. A pair of members is compared in the methods that have both. The methods disagree on it if two put it in opposite orders, each by more than any stated margin, and it's otherwise too close to tell if one is within that margin. Signs are counted likewise. A percentage is null where the mean size is within the margin. Agreement between methods doesn't show that they're right.", "quantities": [{"quantity": "the polar phase's mean static permittivity", "methods_and_checks": ["DFT, for one domain at 0 K, from structures that the learned potential PET-MAD proposed. Each functional has its own relaxations. Against measurements, the static permittivity of stress-free cells in r²SCAN+rVV10 had errors of −31 to +145% (8 values) in HfO2 and its alloys and −11 to +27% (6 values) in ZrO2 and its alloys."], "members": [{"member": "Hf0.5Zr0.5O2", "note": "Its own record lists a doubt. Of two searches for the stress-free polar phase, before any neutral vacancy was added, the less distorted cell was kept, which lay 16% of the way to another phase or variant. The other, at 28%, was 10 meV per formula unit lower in r²SCAN+rVV10.", "r²SCAN+rVV10": 26.2, "PBEsol": 30.0, "LDA": 29.1}, {"member": "HfO2", "note": "Its own record lists a doubt. Of two searches for the stress-free polar phase, before any neutral vacancy was added, the less distorted cell was kept, which lay 13% of the way to another phase or variant. The other, at 27%, was 37 meV per formula unit lower in r²SCAN+rVV10.", "r²SCAN+rVV10": 22.2, "r²SCAN": 23.4, "PBEsol": 23.7, "LDA": 22.0, "HSE06": 23.1}, {"member": "ZrO2", "note": "In every method the polar cell lies 30 to 34% of the way from the pure phase to the tetragonal phase, so its piezoelectric constants can be far from an undistorted one's.", "r²SCAN+rVV10": 28.2, "r²SCAN": 29.1, "PBEsol": 29.6, "LDA": 28.7, "HSE06": 28.0}], "agreement": {"margin": 0.3, "all methods": {"on_each_member's_sign": {"agree": 3, "disagree": 0}, "on_each_pair's_order": {"agree": 2, "disagree": 1}}, "PBEsol against r²SCAN+rVV10": {"on_each_member's_sign": {"agree": 3, "disagree": 0}, "on_each_pair's_order": {"agree": 2, "disagree": 1}, "mean_difference": 2.23, "mean_absolute_difference_as_percent_of_the_mean_size": 8.7, "mean_absolute_difference_in_changes_between_members_as_percent_of_their_mean_size": 40.0}, "LDA against r²SCAN+rVV10": {"on_each_member's_sign": {"agree": 3, "disagree": 0}, "on_each_pair's_order": {"agree": 2, "disagree": 1}, "mean_difference": 1.07, "mean_absolute_difference_as_percent_of_the_mean_size": 4.7, "mean_absolute_difference_in_changes_between_members_as_percent_of_their_mean_size": 51.7}, "r²SCAN against r²SCAN+rVV10": {"on_each_member's_sign": {"agree": 2, "disagree": 0}, "on_each_pair's_order": {"agree": 1, "disagree": 0}, "mean_difference": 1.05, "mean_absolute_difference_as_percent_of_the_mean_size": 4.2, "mean_absolute_difference_in_changes_between_members_as_percent_of_their_mean_size": 5.0}, "HSE06 against r²SCAN+rVV10": {"on_each_member's_sign": {"agree": 2, "disagree": 0}, "on_each_pair's_order": {"agree": 1, "disagree": 0}, "mean_difference": 0.35, "mean_absolute_difference_as_percent_of_the_mean_size": 2.2, "mean_absolute_difference_in_changes_between_members_as_percent_of_their_mean_size": 18.3}}}, {"quantity": "the polar phase's e33, in C/m²", "methods_and_checks": ["DFT, for one domain at 0 K, from structures that the learned potential PET-MAD proposed. Each functional has its own relaxations. Signs are for an axis along the polarisation, as counted from the fluorite structure. This quantity wasn't checked against measurements in HfO2 or ZrO2."], "members": [{"member": "Hf0.5Zr0.5O2", "note": "Its own record lists a doubt. Of two searches for the stress-free polar phase, before any neutral vacancy was added, the less distorted cell was kept, which lay 16% of the way to another phase or variant. The other, at 28%, was 10 meV per formula unit lower in r²SCAN+rVV10.", "PBEsol": -2.19, "LDA": -2.55}, {"member": "HfO2", "note": "Its own record lists a doubt. Of two searches for the stress-free polar phase, before any neutral vacancy was added, the less distorted cell was kept, which lay 13% of the way to another phase or variant. The other, at 27%, was 37 meV per formula unit lower in r²SCAN+rVV10.", "r²SCAN": -1.72, "PBEsol": -1.65, "LDA": -1.65, "HSE06": -1.92}, {"member": "ZrO2", "note": "In every method the polar cell lies 30 to 34% of the way from the pure phase to the tetragonal phase, so its piezoelectric constants can be far from an undistorted one's.", "r²SCAN": -1.04, "PBEsol": -0.96, "LDA": -0.99, "HSE06": -1.01}]}, {"quantity": "the polar phase's d33 with its plane clamped, in pm/V", "methods_and_checks": ["DFT, for one domain at 0 K, from structures that the learned potential PET-MAD proposed. Each functional has its own relaxations. Signs are for an axis along the polarisation, as counted from the fluorite structure. This quantity wasn't checked against measurements in HfO2 or ZrO2."], "members": [{"member": "Hf0.5Zr0.5O2", "note": "Its own record lists a doubt. Of two searches for the stress-free polar phase, before any neutral vacancy was added, the less distorted cell was kept, which lay 16% of the way to another phase or variant. The other, at 28%, was 10 meV per formula unit lower in r²SCAN+rVV10.", "PBEsol": -8.01, "LDA": -8.57}, {"member": "HfO2", "note": "Its own record lists a doubt. Of two searches for the stress-free polar phase, before any neutral vacancy was added, the less distorted cell was kept, which lay 13% of the way to another phase or variant. The other, at 27%, was 37 meV per formula unit lower in r²SCAN+rVV10.", "r²SCAN": -5.92, "PBEsol": -5.8, "LDA": -5.38, "HSE06": -6.91}, {"member": "ZrO2", "note": "In every method the polar cell lies 30 to 34% of the way from the pure phase to the tetragonal phase, so its piezoelectric constants can be far from an undistorted one's.", "r²SCAN": -2.83, "PBEsol": -2.54, "LDA": -2.16, "HSE06": -2.72}]}, {"quantity": "the tetragonal phase's mean static permittivity", "methods_and_checks": ["DFT, for one domain at 0 K, from structures that the learned potential PET-MAD proposed. Each functional has its own relaxations. Against measurements, the static permittivity of stress-free cells in r²SCAN+rVV10 had errors of −31 to +145% (8 values) in HfO2 and its alloys and −11 to +27% (6 values) in ZrO2 and its alloys."], "members": [{"member": "Hf0.5Zr0.5O2", "note": "In every method the tetragonal cell has distorted with the cell's own period, and only 28 to 55% of the Hf and Zr that could have eight bonds keep them. That can halve its permittivity.", "r²SCAN+rVV10": 29.6, "r²SCAN": 33.1, "PBEsol": 32.0, "LDA": 29.2, "HSE06": 29.5}, {"member": "HfO2", "note": "In every method the tetragonal cell has distorted with the cell's own period, and only 33 to 39% of the Hf and Zr that could have eight bonds keep them. That can halve its permittivity.", "r²SCAN+rVV10": 29.5, "r²SCAN": 33.5, "PBEsol": 31.8, "LDA": 29.4, "HSE06": 33.5}, {"member": "ZrO2", "note": "In every method the tetragonal cell has distorted with the cell's own period, and only 28 to 33% of the Hf and Zr that could have eight bonds keep them. That can halve its permittivity.", "r²SCAN+rVV10": 30.1, "r²SCAN": 31.8, "HSE06": 30.3}], "agreement": {"margin": 0.3, "all methods": {"on_each_member's_sign": {"agree": 3, "disagree": 0}, "on_each_pair's_order": {"agree": 0, "disagree": 2, "too_close_to_tell": 1}}, "r²SCAN against r²SCAN+rVV10": {"on_each_member's_sign": {"agree": 3, "disagree": 0}, "on_each_pair's_order": {"agree": 0, "disagree": 2, "too_close_to_tell": 1}, "mean_difference": 3.07, "mean_absolute_difference_as_percent_of_the_mean_size": 10.3, "mean_absolute_difference_in_changes_between_members_as_percent_of_their_mean_size": 383.3}, "HSE06 against r²SCAN+rVV10": {"on_each_member's_sign": {"agree": 3, "disagree": 0}, "on_each_pair's_order": {"agree": 1, "disagree": 1, "too_close_to_tell": 1}, "mean_difference": 1.37, "mean_absolute_difference_as_percent_of_the_mean_size": 4.8, "mean_absolute_difference_in_changes_between_members_as_percent_of_their_mean_size": 683.3}, "PBEsol against r²SCAN+rVV10": {"on_each_member's_sign": {"agree": 2, "disagree": 0}, "on_each_pair's_order": {"agree": 0, "disagree": 0, "too_close_to_tell": 1}, "mean_difference": 2.35, "mean_absolute_difference_as_percent_of_the_mean_size": 8.0, "mean_absolute_difference_in_changes_between_members_as_percent_of_their_mean_size": null}, "LDA against r²SCAN+rVV10": {"on_each_member's_sign": {"agree": 2, "disagree": 0}, "on_each_pair's_order": {"agree": 0, "disagree": 0, "too_close_to_tell": 1}, "mean_difference": -0.25, "mean_absolute_difference_as_percent_of_the_mean_size": 0.8, "mean_absolute_difference_in_changes_between_members_as_percent_of_their_mean_size": null}}}, {"quantity": "the monoclinic phase's mean static permittivity", "methods_and_checks": ["DFT, for one domain at 0 K, from structures that the learned potential PET-MAD proposed. Each functional has its own relaxations. Against measurements, the static permittivity of stress-free cells in r²SCAN+rVV10 had errors of −31 to +145% (8 values) in HfO2 and its alloys and −11 to +27% (6 values) in ZrO2 and its alloys."], "members": [{"member": "Hf0.5Zr0.5O2", "r²SCAN+rVV10": 19.8, "r²SCAN": 20.4, "PBEsol": 20.8, "LDA": 19.6, "HSE06": 19.7}, {"member": "HfO2", "r²SCAN+rVV10": 18.3, "r²SCAN": 19.0, "PBEsol": 19.5, "LDA": 18.3, "HSE06": 18.4}, {"member": "ZrO2", "r²SCAN+rVV10": 20.5, "r²SCAN": 21.2, "PBEsol": 21.5, "LDA": 20.0, "HSE06": 20.7}], "agreement": {"margin": 0.2, "all methods": {"on_each_member's_sign": {"agree": 3, "disagree": 0}, "on_each_pair's_order": {"agree": 3, "disagree": 0}}, "r²SCAN against r²SCAN+rVV10": {"on_each_member's_sign": {"agree": 3, "disagree": 0}, "on_each_pair's_order": {"agree": 3, "disagree": 0}, "mean_difference": 0.667, "mean_absolute_difference_as_percent_of_the_mean_size": 3.4, "mean_absolute_difference_in_changes_between_members_as_percent_of_their_mean_size": 4.5}, "PBEsol against r²SCAN+rVV10": {"on_each_member's_sign": {"agree": 3, "disagree": 0}, "on_each_pair's_order": {"agree": 3, "disagree": 0}, "mean_difference": 1.07, "mean_absolute_difference_as_percent_of_the_mean_size": 5.5, "mean_absolute_difference_in_changes_between_members_as_percent_of_their_mean_size": 9.1}, "LDA against r²SCAN+rVV10": {"on_each_member's_sign": {"agree": 3, "disagree": 0}, "on_each_pair's_order": {"agree": 3, "disagree": 0}, "mean_difference": -0.233, "mean_absolute_difference_as_percent_of_the_mean_size": 1.2, "mean_absolute_difference_in_changes_between_members_as_percent_of_their_mean_size": 22.7}, "HSE06 against r²SCAN+rVV10": {"on_each_member's_sign": {"agree": 3, "disagree": 0}, "on_each_pair's_order": {"agree": 3, "disagree": 0}, "mean_difference": 0.0667, "mean_absolute_difference_as_percent_of_the_mean_size": 0.7, "mean_absolute_difference_in_changes_between_members_as_percent_of_their_mean_size": 13.6}}}]}